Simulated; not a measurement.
{"formula": "Sr2MgIr3As4", "space_group": "P-4m2", "property": "relaxed structure and formation energy", "method": {"name": "r²SCAN", "program": "dft", "known_error": "On compounds other than oxides and halides in our tests, it missed measured formation enthalpies by 0.06 eV per atom and volumes by 1.6% on average. Its competing phases and elements may have used any of our builds. Put on one zero, their energies agreed within 0.13 meV per atom in nine of ten, but about one magnetic run in fifty ended in another state."}, "notes": ["A learned potential took the relaxation's first steps, and DFT finished it. No distortion of lower symmetry was looked for, except any that an order of spins or orbitals brings, so the crystal may be unstable against one.", "The values with spin–orbit coupling rest on a further run, with no atom moved. All the others leave it out.", "The hull is built from a list of measured and predicted phases of these elements, in the same method. Most of those were relaxed by a learned potential and then loosely by DFT, which in a few left the potential's cell as it was.", "In our tests the cohesive energies of 22 transition metals missed by 0.4 eV per atom on average, and a compound carries its elements' errors in proportion.", "The states at the Fermi level are averaged over about 0.1 eV.", "A label such as Ir1 counts that element's sites, in the structure's order.", "Our list of phases has no other structure of this formula, so none was compared."], "structure": {"cell": {"a": 4.385, "c": 10.219}, "sites": [["Sr", "2g", 0, 0.5, 0.2613], ["Mg", "1a", 0, 0, 0], ["Ir", "1b", 0.5, 0.5, 0], ["Ir", "2g", 0, 0.5, 0.6093], ["As", "1c", 0.5, 0.5, 0.5], ["As", "1d", 0, 0, 0.5], ["As", "2g", 0, 0.5, 0.8558]], "relaxed_in": "r²SCAN", "before_relaxation": {"source": "a calculated one from the Alexandria database", "space_group": "P-4m2", "cell": {"a": 4.394, "c": 10.412}, "sites": [["Sr", "2g", 0, 0.5, 0.2583], ["Mg", "1a", 0, 0, 0], ["Ir", "1b", 0.5, 0.5, 0], ["Ir", "2g", 0, 0.5, 0.6122], ["As", "1c", 0.5, 0.5, 0.5], ["As", "1d", 0, 0, 0.5], ["As", "2g", 0, 0.5, 0.8547]]}}, "values": {"formation_energy_eV_per_atom": -0.709, "energy_above_hull_meV_per_atom": 125, "cohesive_energy_eV_per_atom": 4.52, "band_gap_eV": 0.0, "states_at_fermi_level_per_eV_per_atom": 0.48, "unenhanced_sommerfeld_coefficient_mJ_per_K2_per_mol_of_atoms": 1.14, "density_g_per_cm3": 9.09, "volume_Å3_per_atom": 19.65, "magnetic_order": "none", "formation_energy_with_spin_orbit_eV_per_atom": -0.701, "band_gap_with_spin_orbit_eV": 0.0, "states_at_fermi_level_with_spin_orbit_per_eV_per_atom": 0.49, "dimensions_of_bonding": 3, "is_polar": false, "nearest_neighbours_Å": {"Ir–As": 2.46, "Mg–As": 2.64, "Sr–As": 3.28}, "neighbours": {"Sr": "8 As (4 at 3.28 and 4 at 3.32 Å)", "Mg": "4 As at 2.64 Å and 4 Ir at 3.10 Å [MgAs₄ tetrahedron]", "Ir1": "4 As at 2.64 Å and 4 Mg at 3.10 Å [IrAs₄ tetrahedron]", "Ir2": "5 As (4 at 2.46 and 1 at 2.52 Å) [distorted IrAs₅ square pyramid]", "As1 and As2": "4 Ir at 2.46 Å and 4 Sr at 3.28 Å", "As3": "3 Ir (1 at 2.52 and 2 at 2.64 Å), 2 Mg at 2.64 Å and 4 Sr at 3.32 Å"}, "shortest_distances_of_other_pairs_Å": {"Sr–Ir": 3.37, "Sr–Mg": 3.46, "Ir–Ir": 3.82}, "lowest_mixture_of_other_formulas": [{"formula": "SrIr2As2", "space_group": "P3_221", "share_of_atoms": 0.75, "formation_energy_eV_per_atom": -0.725, "structure_is_by_analogy": true}, {"formula": "SrMg2As2", "space_group": "P-3m1", "share_of_atoms": 0.25, "formation_energy_eV_per_atom": -1.161, "structure_is_from": "the Materials Project"}], "energy_above_that_mixture_meV_per_atom": 125}, "notes_on_the_results": {"notes": ["Through its 8 As, Sr shares faces with 4 Sr and 5 Ir, edges with 4 Sr, 2 Mg and 2 Ir, and corners with 4 Sr, 4 Mg and 8 Ir. Through its 4 As, Mg shares edges with 4 Sr and 4 Ir, and corners with 8 Sr, 4 Mg (Mg–As–Mg 112°) and 4 Ir. Through its 4 As, Ir1 shares edges with 4 Sr and 4 Mg, and corners with 8 Sr and 8 Ir (Ir–As–Ir 112 to 124°). Through its 5 As, Ir2 shares faces with 5 Sr, edges with 4 Ir, and corners with 4 Sr, 2 Mg and 6 Ir (Ir–As–Ir 124 to 126°).", "The formation energy is relative to fcc Sr (ferromagnetic in r²SCAN, unlike the real metal; the moments lower that metal by about 8 meV per Sr atom), hcp Mg, fcc Ir and black As (not its usual form).", "No lower state came from starting with parallel or opposed spins."]}, "run_times": {"relaxation_and_ground_state": ["The learned potential PET-MAD, first guess at the structure, which DFT may not use (10 atoms): 13 s on 4 vCPUs (AMD EPYC).", "r²SCAN single point, 9 runs (10 atoms): from 7 s (196 k-points, light settings) to 36 s (432 k-points) on 4 vCPUs, summing to 3.5 min.", "r²SCAN single point, 3 runs (20 atoms, spin-polarised, light settings): from 15 s (98 k-points) to 45 s (128 k-points) on 16 vCPUs, summing to 1.7 min.", "r²SCAN relaxation (10 atoms, 196 k-points, 5 steps): 32 s on 4 vCPUs (Intel Xeon).", "r²SCAN single point with band energies (10 atoms, 256 k-points, bands at 115 k-points): 16 s on 16 vCPUs (Intel Xeon).", "r²SCAN single point with density of states (10 atoms, 147 k-points, 1,176-point k-mesh for the density of states): 9 s on 16 vCPUs (AMD EPYC).", "r²SCAN+SOC single point with density of states (10 atoms, 147 k-points, 1,176-point k-mesh for the density of states): 44 s on 16 vCPUs (Intel Xeon).", "Together these used 62 vCPU-minutes."]}}